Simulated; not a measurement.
{"formula": "NiRh5Zn4", "space_group": "P4/mmm", "property": "relaxed structure and formation energy", "method": {"name": "r²SCAN", "program": "dft", "known_error": "On magnetic metals in our tests, it missed measured formation enthalpies by 0.08 eV per atom and volumes by 2% on average. Its competing phases and elements may have used any of our builds. Put on one zero, their energies agreed within 0.13 meV per atom in nine of ten, but about one magnetic run in fifty ended in another state."}, "notes": ["A learned potential took the relaxation's first steps, and DFT finished it. No distortion of lower symmetry was looked for, except any that an order of spins or orbitals brings, so the crystal may be unstable against one.", "The hull is built from a list of measured and predicted phases of these elements, in the same method. Most of those were relaxed by a learned potential and then loosely by DFT, which in a few left the potential's cell as it was.", "In our tests the cohesive energies of 22 transition metals missed by 0.4 eV per atom on average, and a compound carries its elements' errors in proportion.", "The states at the Fermi level are averaged over about 0.1 eV.", "A label such as Rh1 counts that element's sites, in the structure's order.", "The formation energy is relative to ferromagnetic fcc Ni, fcc Rh and hcp Zn.", "Our list of phases has no other structure of this formula, so none was compared.", "r²SCAN can give a metal moments that are too large, or that the real one lacks, and can choose the wrong order."], "caution": "Some of these results are doubtful; see the notes after them.", "values": {"formation_energy_eV_per_atom": -0.33, "energy_above_hull_meV_per_atom": 19, "cohesive_energy_eV_per_atom": 4.1, "band_gap_eV": 0.0, "states_at_fermi_level_per_eV_per_atom": 0.53, "unenhanced_sommerfeld_coefficient_mJ_per_K2_per_mol_of_atoms": 1.25, "density_g_per_cm3": 10.53, "volume_Å3_per_atom": 13.16, "magnetic_order": "ferromagnetic", "kind_of_order_is_decided_in_this_method": false, "net_moment_μB_per_formula_unit": 2.47, "dimensions_of_bonding": 3, "is_polar": false, "nearest_neighbours_Å": {"Ni–Rh": 2.54, "Rh–Zn": 2.57}, "neighbours": {"Ni": "8 Rh at 2.54 Å, 2 Zn at 2.94 Å and 4 Ni at 2.98 Å", "Rh1": "8 Zn at 2.58 Å and 6 Rh (4 at 2.98 and 2 at 3.00 Å)", "Rh2": "4 Ni at 2.54 Å, 4 Zn at 2.60 Å and 6 Rh (1 at 2.84, 4 at 2.98 and 1 at 3.01 Å)", "Rh3": "8 Zn (4 at 2.57 and 4 at 2.59 Å) and 6 Rh (4 at 2.98, 1 at 3.00 and 1 at 3.01 Å)", "Zn1": "8 Rh (4 at 2.57 and 4 at 2.60 Å), 1 Ni at 2.94 Å and 5 Zn (4 at 2.98 and 1 at 2.99 Å)", "Zn2": "8 Rh (4 at 2.58 and 4 at 2.59 Å) and 6 Zn (4 at 2.98, 1 at 2.99 and 1 at 3.00 Å)"}, "lowest_mixture_of_other_formulas": [{"formula": "RhZn", "space_group": "Pm-3m", "share_of_atoms": 0.8, "formation_energy_eV_per_atom": -0.436, "structure_is_from": "the Materials Project"}, {"formula": "Ni4Rh", "space_group": "I4/m", "share_of_atoms": 0.125, "formation_energy_eV_per_atom": -0.002, "structure_is_from": "Alexandria"}, {"formula": "Rh", "share_of_atoms": 0.075}], "energy_above_that_mixture_meV_per_atom": 19}, "structure": {"cell": {"a": 2.976, "c": 14.863}, "sites": [["Ni", "1a", 0, 0, 0], ["Rh", "1d", 0.5, 0.5, 0.5], ["Rh", "2h", 0.5, 0.5, 0.0957], ["Rh", "2h", 0.5, 0.5, 0.2979], ["Zn", "2g", 0, 0, 0.1981], ["Zn", "2g", 0, 0, 0.3992]], "relaxed_in": "r²SCAN", "before_relaxation": {"source": "a calculated one from the Alexandria database", "space_group": "P4/mmm", "cell": {"a": 3.023, "c": 15.004}, "sites": [["Ni", "1a", 0, 0, 0], ["Rh", "1d", 0.5, 0.5, 0.5], ["Rh", "2h", 0.5, 0.5, 0.095], ["Rh", "2h", 0.5, 0.5, 0.2975], ["Zn", "2g", 0, 0, 0.1977], ["Zn", "2g", 0, 0, 0.3992]]}}, "notes_on_the_results": {"notes": ["The magnetic order is undecided, since the lowest states are too close to rank with confidence."]}, "run_times": {"relaxation_and_ground_state": ["The learned potential PET-OMat, first guess at the structure, which DFT may not use (10 atoms): 11 s on 4 vCPUs (AMD EPYC).", "r²SCAN single point, 8 runs (10 atoms): from 11 s (64 k-points, spin-polarised) to 40 s (676 k-points, spin-polarised) on 4 vCPUs (AMD EPYC), summing to 3.3 min.", "r²SCAN single point, 12 runs (spin-polarised): from 14 s (20 atoms, 196 k-points, light settings) to 63 s (40 atoms, 100 k-points, light settings) on 16 vCPUs (AMD EPYC), summing to 5.8 min.", "r²SCAN relaxation (10 atoms, 324 k-points, spin-polarised, 6 steps): 15 s on 16 vCPUs (AMD EPYC).", "r²SCAN single point with band energies (10 atoms, 676 k-points, bands at 169 k-points, spin-polarised): 22 s on 16 vCPUs (AMD EPYC).", "Together these used 1.9 vCPU-hours."]}}